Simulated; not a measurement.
{"formula": "C2H9N4O5P", "space_group": "P-1", "property": "orbital make-up of the electronic states", "method": {"name": "r²SCAN+rVV10, with Löwdin's projections of the states", "program": "our DFT code", "known_error": "In our tests on 61 crystals, our DFT code and VASP agreed within 0.05 eV on a centre and 1 point on a share nine times in ten, but another choice of orbitals often changes a share by 10 to 60% of itself, and typically moves a centre by 0.1 eV, or by 0.3 for an early metal's d and 0.7 for a metal's p."}, "notes": ["Our DFT code projects the states on free atoms' orbitals, made orthogonal by Löwdin's method, and our own script averages over energy, so counts and shares are approximate.", "A shell's centre is the mean energy of the middle 80% of its filled states, over all its element's atoms, and its marks are the means around their 10% and 90% points. Its count includes its share of the bonds, so a formally empty shell has one too.", "What a shell has below the lowest energy that is counted, as in the 2s bands of N, O and F, is left out, so its count can be short.", "Energies are from the valence-band top, and states are counted down to −12 eV. A shell may have gaps between its marks, so its centre is a mean and needn't be a level. Weight in a distant band can pull a mark far out, and the centre too.", "The shares of the highest filled and the lowest empty state are means over any states that are degenerate with them. Those within 0.3 eV can differ, since a flatter band nearby can outweigh that state.", "The rest of the states lies in shells that aren't named, such as most elements' outer s, or in no orbital, as between the atoms.", "The remaining notes are on the crystal's structure and ground state.", "In a crystal of molecules, the gap in r²SCAN+rVV10 was typically 35 to 45% narrower than by G₀W₀ in our tests."], "structure": {"cell": {"a": 6.591, "b": 8.212, "c": 8.34, "alpha": 61.78, "beta": 75.69, "gamma": 82.38}, "sites": [["C", "2i", 0.0708, 0.0831, 0.2791], ["C", "2i", 0.1643, 0.0807, 0.779], ["H", "2i", 0.0612, 0.6998, 0.6653], ["H", "2i", 0.0726, 0.3258, 0.7746], ["H", "2i", 0.1205, 0.7993, 0.2331], ["H", "2i", 0.2067, 0.2556, 0.3283], ["H", "2i", 0.2384, 0.8443, 0.7561], ["H", "2i", 0.3129, 0.5007, 0.4811], ["H", "2i", 0.3851, 0.1691, 0.8501], ["H", "2i", 0.4761, 1.0052, 0.7733], ["H", "2i", 0.5165, 0.6681, 0.9675], ["P", "2i", 0.4537, 0.5326, 0.744], ["O", "2i", 0.2255, 0.9836, 0.2667], ["O", "2i", 0.2848, 0.5405, 0.6466], ["O", "2i", 0.3213, 0.4663, 0.3775], ["O", "2i", 0.4453, 0.6863, 0.7973], ["O", "2i", 0.4328, 0.3392, 0.9241], ["N", "2i", 0.0211, 0.2067, 0.791], ["N", "2i", 0.0701, 0.2248, 0.3155], ["N", "2i", 0.1217, 0.944, 0.7455], ["N", "2i", 0.3544, 0.0832, 0.8028]], "relaxed_in": "r²SCAN+rVV10", "starting_structure": "a calculated one from the Materials Project"}, "values": {"filled_shells": {"C 2p": {"electrons_per_atom": 1.8, "centre_eV": -6.02, "lower_mark_eV": -9.7, "upper_mark_eV": -3.8}, "H 1s": {"electrons_per_atom": 0.5, "centre_eV": -7.39, "lower_mark_eV": -9.9, "upper_mark_eV": -5.0}, "P 3p": {"electrons_per_atom": 1.1, "centre_eV": -5.31, "lower_mark_eV": -8.1, "upper_mark_eV": -2.6}, "O 2p": {"electrons_per_atom": 5.0, "centre_eV": -2.83, "lower_mark_eV": -7.2, "upper_mark_eV": -0.6}, "N 2p": {"electrons_per_atom": 4.1, "centre_eV": -4.91, "lower_mark_eV": -9.7, "upper_mark_eV": -0.3}}, "shares_within_0.3_eV_of_the_valence_band_top_percent": {"N 2p": 69, "O 2p": 29, "the rest": 1}, "shares_within_0.3_eV_of_the_conduction_band_bottom_percent": {"C 2p": 51, "N 2p": 31, "O 2p": 9, "H 1s": 1, "the rest": 8}, "shares_of_the_highest_filled_state_percent": {"N 2p": 79, "O 2p": 20, "the rest": 1}, "shares_of_the_lowest_empty_state_percent": {"C 2p": 51, "N 2p": 30, "O 2p": 8, "H 1s": 1, "the rest": 9}}, "ground_state": {"method": "r²SCAN+rVV10", "program": "our DFT code", "energy_above_hull_meV_per_atom": 25, "magnetic_order": "none"}, "run_times": {"this_property": ["Our DFT code, r²SCAN+rVV10 single point with density of states (42 atoms, 4×4×4 k-mesh, 576-point k-mesh for the density of states): 70 s on 16 vCPUs (AMD EPYC)."]}}